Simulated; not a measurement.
{"formula": "Na3VB6O13", "space_group": "P2_12_12_1", "property": "the gap and the moments in a hybrid functional", "method": {"name": "a hybrid functional, starting from the crystal as relaxed in r²SCAN", "program": "dft", "settings": {"hybrid": "r2SCANh"}, "run_in": "r²SCANh", "as_run": ["The DFT code calculated the crystal as relaxed in r²SCAN, with no atom moved, in r²SCANh, which has 10% exact exchange at every range, with the rest of exchange and correlation from r²SCAN."], "in_general": "Bands and any moments are made self-consistent in the hybrid from the ground state's magnetic order, with atoms held and without spin–orbit coupling. The less a crystal screens, the more exact exchange it needs. In our tests against 125 nonmagnetic solids' measured gaps, HSE06 was mostly nearer where PBE0 gave under 5 eV, which averaged 0.5 too wide. PBE0 was nearer above. Beyond 6.5 eV both fell short. The DFT code gives the levels and the moments, and our own scripts find the band edges among them."}, "notes": ["The DFT code calculated the crystal as relaxed in r²SCAN, with no atom moved, in r²SCANh, which has 10% exact exchange at every range, with the rest of exchange and correlation from r²SCAN."], "structure": {"cell": {"a": 7.657, "b": 10.181, "c": 12.463}, "sites": [["Na", "4a", 0.1306, 0.0046, 0.0196], ["Na", "4a", 0.2326, 0.291, 0.2638], ["Na", "4a", 0.243, 0.7261, 0.2621], ["V", "4a", 0.0502, 0.989, 0.7466], ["B", "4a", 0.0327, 0.6299, 0.0778], ["B", "4a", 0.033, 0.3707, 0.0767], ["B", "4a", 0.094, 0.0014, 0.2741], ["B", "4a", 0.1972, 0.2739, 0.5056], ["B", "4a", 0.1997, 0.7261, 0.5047], ["B", "4a", 0.2258, 0.5015, 0.9424], ["O", "4a", 0.0259, 0.8439, 0.8027], ["O", "4a", 0.0293, 0.1174, 0.3111], ["O", "4a", 0.0436, 0.0992, 0.8432], ["O", "4a", 0.0353, 0.8846, 0.3138], ["O", "4a", 0.1066, 0.8395, 0.497], ["O", "4a", 0.1117, 0.5003, 0.0414], ["O", "4a", 0.1138, 0.1574, 0.4916], ["O", "4a", 0.122, 0.5169, 0.8442], ["O", "4a", 0.1561, 0.3856, 0.4484], ["O", "4a", 0.1663, 0.7285, 0.0761], ["O", "4a", 0.1696, 0.2737, 0.0794], ["O", "4a", 0.1746, 0.6207, 0.4372], ["O", "4a", 0.2243, 0.0013, 0.1978]], "relaxed_in": "r²SCAN", "starting_structure": "a measured one from the Crystallography Open Database"}, "values": {"band_gap_by_r²SCANh_in_eV": 4.78}, "notes_on_the_results": {"notes": ["Band gap (r²SCANh): 4.78 eV, direct, at Γ. r²SCAN's own gap is 3.85 eV, and direct."]}, "run_times": {"this_calculation": ["r²SCANh single point with band energies (92 atoms, 8 k-points, bands at 4 k-points): 4.7 min on 32 vCPUs (Intel Xeon)."]}}